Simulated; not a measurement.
{"film": "amorphous In–Al oxide (In:Al = 2:1)", "defect": "one H in an oxygen vacancy", "series": "Single H atoms in oxygen vacancies in amorphous In–Al oxide (In:Al = 2:1), from site to site", "method": "Plane-wave PAW DFT in our DFT code, at the one k-point (¼, ¼, ¼) and at the film's own fixed lattice. r²SCAN found the structures, with the middle of a smooth cutoff at 330 eV in the searches and then at 540 eV. HSE06, DD-PBE0 and HISS are single points at those structures, at 510 eV. DD-PBE0 has 1/ε∞ = 0.284 of exact exchange, by the film's calculated ε∞, and HISS is a double range-separated hybrid. An even number of electrons was relaxed without spin, and then tested for a lower magnetic state in r²SCAN, but in the hybrids only at saddles with a narrow gap. \"HSE06, relaxed\" is no single point, but has each structure converged again in HSE06. At each charge DFT relaxed starting structures about the site, and for a full shell that stayed there a learned potential proposed more. The lowest form at the site was taken, which needn't be the lowest in the cell. Where hops were searched, it then settled, step by step, into any lower minimum that it reaches with its electrons kept, either over less than 0.2 eV or, if that minimum is no hop away, by a way no higher than its lowest hop. Values are for the settled form unless they say otherwise. Only forms with the H on metal were searched, and a hydroxyl beside trapped electrons may lie lower, as one did by 1.1 eV in r²SCAN in a cell of amorphous SnO₂. Further electrons count as the defect's if a metal within 4.2 Å of the H has a good share of them, so their trap may be a new bond beside it. Some starts at −1 moved metals, an O or the H by 1 to 3 Å to make room for one, and how fast such a form arises is unknown. The learned potential followed up only the first round of those starts, and only where that gave a new or lower form. A formation energy has the Fermi level at the conduction edge, counts O from ½O₂ and H from ½H₂ at rest, and has Kumagai and Oba's correction for a charge's images. A level (q/q′) is the Fermi level at which those charges tie. Levels are counted from the same method's conduction edge in the perfect cell, with its atoms at rest, so a negative one is in the gap and a positive one in the band. That edge is at Γ, from a 2×2×2 mesh. Electrons that spread over more than a quarter of the atoms are the band's, and give no value. Atoms' shares and charges, lengths and harmonic wavenumbers are r²SCAN's. A free energy adds the ideal gas and three modes for each atom that comes or goes, and no other change in the film's vibrations or edges. To see whether the glass itself had relaxed, each full shell's form was undone, with any missing O put back in the best of up to 25 holes. A form one hop away wasn't, and may include such a gain. It's the end of one of the lowest few hops, and others may end lower. A metal counts as bonded to O and to H within 2.65 and 2.45 Å for In and 2.35 and 2.2 Å for Al. A bond to O is broken or made if it passes that by 0.15 Å on both sides. Coordinates are in Å from the O, the vacant site, the H or the middle of two H.", "film's_making": "The film is modelled by 6 cubic and periodic cells of 150 atoms, with no surface and no hydrogen of their own. They're fully oxidised (In at +3, Al at +3), so no cation dopes them, and they have no carriers. A learned potential cooled each from a melt, at 30 K/ps from 1,900 to 700 K, at no pressure. Its cations began mixed at random, and cells so small can't show whether they would separate. r²SCAN relaxed the cells to zero pressure, though a cube keeps a shear stress, mostly of 1 to 2 GPa, and aged them: it put a vacancy (neutral, and +2) or a proton at each O, or a hydride beside each metal atom, relaxed, undid that and relaxed again, and kept forms that were over 0.04 eV lower with no O–O or metal–metal bond. A wider search can still find lower ones. A sputtered or ALD film isn't made so, and its structure may differ.", "known_errors": "A random sample of defects was repeated, across some tens of amorphous oxides of In or Sn with various other cations. At the same structures, 34 r²SCAN levels differed in VASP by 0.03 eV, and 70 formation energies by 0.05 (root mean squares; 2 and 4% of the gap). From each method's conduction edge, 136 levels lay on average 0.53 eV higher in r²SCAN than in the RPA with G₀W₀'s edge, and 0.38 higher in HSE06 (20 and 14% of G₀W₀'s gap). DD-PBE0's and HISS's differed from the RPA's by 2 and 4% of it (root mean squares), though their gaps are 19 and 23% wider. None of those was a one-electron level, or that of a hydroxyl's own search. The following tests are of the same methods in amorphous In–Ga–Zn oxides, and not in this film. At 34 sites r²SCAN's search was repeated with twice the effort and another seed. Of their 60 forms, 49 kept their energy within 0.05 eV. Seven came out lower, by up to 0.4 eV (about 30% of r²SCAN's gap), and four higher, by up to 0.75. Forms in five compositions were relaxed again in cells eight times as large, in r²SCAN at the lower cutoff and with no new search. Some bare vacancies then gave their electrons to the band, and fell by 0.4 to 1.5 eV (30% of r²SCAN's gap or more), so the small cell can hold forms that a film wouldn't. They were all three neutral ones whose filled level lay within 0.3 eV of the conduction edge, three of 13 from there to 0.7, and seven of nine at +1 within 0.6, but none of 13 deeper forms. With electrons kept at the defect, 39 levels moved by 0.05 eV (root mean square; 4% of that gap), and 81 formation energies by 0.06, but 20 others, in which more than five atoms move over 0.5 Å, by 0.18 (15%). Those tests were made before starts that rearrange the film were added at −1. With about twice the starts, that form's energy then stayed within 0.05 eV at 11 of 16 sites, fell at two, by up to 0.7 eV (about half of r²SCAN's gap), and rose at three, by up to 0.5. In cells eight times as large, 20 forms with two electrons trapped beside one H were relaxed again too. Five of the nine whose filled level lay over r²SCAN's conduction edge or within 0.3 eV of it gave them to the band, but none of 11 deeper ones. With their electrons kept, their levels moved by 0.05 eV (root mean square; 3% of r²SCAN's gap).", "lab_check": "Nothing that this method gives for defects in this film has been checked against measurements. Against six measured amorphous oxides with Sn or Mg, HSE06's gaps were on average 31% too narrow, and HISS's and DD-PBE0's 12 and 15% off (root mean squares). What follows is of the same method in oxides of In, Ga and Zn alone. We found no measured thermodynamic level or formation energy of this defect in an amorphous film, so those and their trends with composition are unchecked. In crystalline ZnO, r²SCAN makes H on an O site a shallow donor, as is observed. Five of hydrogen's harmonic wavenumbers in crystalline ZnO and In₂O₃ were 5.3% from measured ones in r²SCAN (root mean square, with the stretches' anharmonicity taken out), which just misses our bar of 5%. This defect's two were 8% low and 5% high. HSE06's gap of amorphous InGaZnO₄ is 21% under measured ones, and DD-PBE0's and HISS's are 8 to 9% over.", "cell": {"atoms": "In40 Al20 O90", "side_Å": 12.38, "film's_density_g/cm³": 5.73}, "site": "cell 2, site 83 (In4), an O that was chosen at random, apart from its cell's others", "that_O_in_the_perfect_film": {"its_metals_(and_how_many_O_each_has)": "In at 2.14 Å (5 O), In at 2.15 Å (5 O), In at 2.22 Å (5 O), In at 2.32 Å (6 O)", "Bader_charge_e": -1.28, "electron's_potential_energy_over_the_mean_at_O_eV": 0.01, "atoms_within_3.5_Å_xyz": "O 0.00 0.00 0.00; In -1.30 1.21 -1.20; In -0.38 0.31 2.10; In 2.21 0.17 0.23; In -1.27 -1.94 -0.08; O 1.41 1.46 1.70; O 0.74 -2.47 0.88; O -2.30 -0.60 -1.36; O -2.08 -1.00 1.67; O 2.36 -1.45 -1.03; O -0.67 3.11 -0.07; O -0.02 1.57 -2.82; O -1.94 1.72 2.08; O 2.58 1.94 -0.82"}, "cell's_gap_eV": {"r²SCAN": 1.63, "HSE06": 2.62, "DD-PBE0": 3.65, "HISS": 3.57, "HSE06, relaxed": 2.62}, "calculated_static_permittivity_in_the_correction": 13.7, "charges": [{"charge": "+1", "starting_structures": "28", "hydrogen_is": "H on metal", "hydrogen": [{"nearest_O_Å": 2.495, "its_metals": "In at 1.89 Å (4 O), In at 2.01 Å (4 O)", "Bader_charge_e": -0.47}], "from_the_chosen_site_Å": 0.39, "film's_change": {"furthest_move": "In by 0.55 Å", "move_over_0.5_Å": "1 In", "bonds_made": "2 In–O"}, "atoms_within_3.5_Å_xyz": "H 0.00 0.00 0.00; In -1.09 0.91 -1.25; In -0.16 -0.06 2.00; O 1.63 1.00 1.60; O -1.91 -0.99 -1.43; O -1.86 -1.29 1.57; In -1.25 -2.46 -0.09; O -0.42 2.80 -0.14; O 0.80 -2.67 0.78; In 2.88 -0.20 0.43; O -1.67 1.40 2.03; O 2.38 -1.55 -1.09; O 0.21 1.25 -2.87; O 2.89 1.56 -0.79; In 1.70 2.92 0.28", "H's_wavenumbers_cm⁻¹": [1359, 827, 795], "formation_energy_eV": {"r²SCAN": 3.04, "HSE06": 3.03, "DD-PBE0": 3.5, "HISS": 3.7, "HSE06, relaxed": 3.05}, "of_which_the_images'_correction_in_r²SCAN_eV": 0.1, "to_add_for_a_free_energy_eV": {"for its O, against 0.2 bar of O₂": {"100 °C": -0.39}, "for its H, against 0.05 bar of H₂": {"100 °C": 0.3}, "note": "Those two gases can't be in equilibrium together. In H₂, water sets a far lower potential for O, which wasn't calculated."}}, {"charge": "0", "starting_structures": "7, of which 5 gave electrons to the conduction band and 1 trapped their charge elsewhere in the film", "hydrogen_is": "H on metal", "hydrogen": [{"nearest_O_Å": 2.627, "its_metals": "In at 1.91 Å (4 O), In at 1.96 Å (4 O)", "Bader_charge_e": -0.45}], "trapped_electrons": {"of_the_highest_filled_level": "In with 4 O has 36% (and gains 0.55 e)"}, "from_the_chosen_site_Å": 0.39, "film's_change": {"furthest_move": "O by 1.11 Å", "move_over_0.5_Å": "3 O and 1 In", "bonds_broken": "2 In–O and 1 Al–O", "bonds_made": "2 In–O and 1 Al–O"}, "trapped_electrons'_Kohn–Sham_level_eV": {"r²SCAN": -0.89, "HSE06": -1.44, "DD-PBE0": -2.38, "HISS": -2.09, "HSE06, relaxed": -1.42}, "formation_energy_eV": {"r²SCAN": 4.19, "HSE06": 4.01, "DD-PBE0": 4.05, "HISS": 4.29, "HSE06, relaxed": 4.0}}, {"charge": "−1", "starting_structures": "67, of which 40 gave electrons to the conduction band, 2 trapped their charge elsewhere in the film and 3 went to another place or bonding", "hydrogen_is": "H on metal", "hydrogen": [{"nearest_O_Å": 2.635, "its_metals": "In at 1.82 Å (4 O), In at 2.02 Å (4 O)", "Bader_charge_e": -0.45}], "trapped_electrons": {"of_the_highest_filled_level": "In with 3 O has 32% (and gains 0.91 e), In with 4 O has 8% (and gains 0.26 e)", "closest_of_those_metals": "In–In at 2.93 Å, against 3.20 in the perfect film"}, "from_the_chosen_site_Å": 0.48, "film's_change": {"furthest_move": "O by 1.28 Å", "move_over_0.5_Å": "3 O and 1 In", "bonds_broken": "2 In–O and 1 Al–O", "bonds_made": "1 In–O and 1 Al–O"}, "atoms_within_3.5_Å_xyz": "H 0.00 0.00 0.00; In -1.21 0.78 -1.12; In -0.03 -0.19 2.01; O -2.00 -1.15 -1.27; O 0.68 1.87 1.98; O -0.52 2.81 -0.10; In 2.69 -0.34 0.92; O -1.78 -1.47 1.71; In -1.26 -2.61 0.05; O -1.73 1.20 2.08; O -0.11 1.08 -2.88; O 2.46 -1.67 -0.82; O 0.79 -2.85 0.93; O 2.86 1.37 -0.46; In 1.63 2.86 0.31; Al -0.99 2.82 1.74", "H's_wavenumbers_cm⁻¹": [1490, 828, 696], "trapped_electrons'_Kohn–Sham_level_eV": {"r²SCAN": -0.57, "HSE06": -1.12, "DD-PBE0": -2.02, "HISS": -1.65, "HSE06, relaxed": -1.16}, "formation_energy_eV": {"r²SCAN": 3.91, "HSE06": 3.49, "DD-PBE0": 3.09, "HISS": 3.4, "HSE06, relaxed": 3.45}, "of_which_the_images'_correction_in_r²SCAN_eV": 0.1, "to_add_for_a_free_energy_eV": {"for its O, against 0.2 bar of O₂": {"100 °C": -0.39}, "for its H, against 0.05 bar of H₂": {"100 °C": 0.3}, "note": "Those two gases can't be in equilibrium together. In H₂, water sets a far lower potential for O, which wasn't calculated."}}], "level_(+1/−1)_from_the_conduction_edge_eV": {"r²SCAN": 0.44, "HSE06": 0.23, "DD-PBE0": -0.2, "HISS": -0.15, "HSE06, relaxed": 0.2}, "stable_charge_at_the_conduction_edge,_before_any_hop": {"r²SCAN": "+1", "HSE06": "+1", "DD-PBE0": "−1", "HISS": "−1", "HSE06, relaxed": "+1"}, "those_methods_agree_on_it": false, "formation_energy_of_this_site's_vacancy_with_no_H,_before_any_settling_elsewhere,_by_charge_eV": {"+2": {"r²SCAN": 3.24, "HSE06": 3.34, "DD-PBE0": 4.27, "HISS": 4.45, "HSE06, relaxed": 3.39}, "0": {"r²SCAN": 3.47, "HSE06": 3.25, "DD-PBE0": 3.34, "HISS": 3.75, "HSE06, relaxed": 3.24}}, "energy_of_filling_it_from_H₂,_for_each_H,_with_electrons_at_the_conduction_edge_eV": {"from charge 0 to +1": {"r²SCAN": -0.43, "HSE06": -0.22, "DD-PBE0": 0.15, "HISS": -0.05, "HSE06, relaxed": -0.19}, "from charge +2 to +1": {"r²SCAN": -0.2, "HSE06": -0.32, "DD-PBE0": -0.77, "HISS": -0.75, "HSE06, relaxed": -0.33}}, "repeats": [{"method": "r²SCAN in VASP 6.6.1, with its usual PAW potentials (In_d, Al, O and H), at 600 eV and at the same k-point and structures. Where a filled level lies within 0.5 eV of the conduction edge, the lower of a singlet and a triplet is taken. A charged cell's PBEsol start warns of BRMIX, as it begins from neutral atoms. The gases, the alignment, the gap and the edge are VASP's own, the last two from a run at Γ alone.", "cell's_gap_eV": 1.62, "formation_energy_by_charge_eV": {"+1": 3.08, "−1": 3.93}, "level_(+1/−1)_from_the_conduction_edge_eV": 0.43}], "note_on_the_runs": "A run of rough relaxations has up to four, with the time of all and the steps of the longest.", "run_times": ["rough r²SCAN relaxations of a search, in our DFT code, 42 runs (150 atoms): 47 to 1,767 s each on 4 vCPUs (AMD EPYC, AMD EPYC 9755, Intel Xeon).", "relaxations with a learned potential, and not DFT, 2 runs (150 atoms): 6 to 7 s each on one shared H100.", "r²SCAN relaxation and single point, in our DFT code, 4 runs (150 atoms): 118 to 355 s each on 8 vCPUs (AMD EPYC, AMD EPYC 9755, Intel Xeon).", "single points in HSE06, DD-PBE0, HISS, with the search for lower states, in our DFT code, 4 runs (150 atoms): 35 to 66 s each on one H100.", "HSE06 relaxation and single point, in our DFT code, 4 runs (150 atoms): 21 to 32 s each on one H100.", "r²SCAN force constants by finite differences, in our DFT code, 3 runs (150 atoms): 154 to 455 s each on 8 vCPUs (AMD EPYC 9755, Intel Xeon).", "the molecule O₂ in each method, in our DFT code (2 atoms): 44 s on one H200.", "the molecule H₂ in each method, in our DFT code (2 atoms): 43 s on one H200.", "single points in r²SCAN, HSE06, DD-PBE0, HISS, with the search for lower states, in our DFT code (150 atoms): 88 s on one H100.", "single points in HSE06, with the search for lower states, in our DFT code (150 atoms): 33 s on one H100."]}